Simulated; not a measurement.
{"formula": "ScNi2Ag", "space_group": "P4/mmm", "property": "optical response and colour of a metal", "method": {"name": "r²SCAN", "program": "dft", "known_error": "In our tests on 21 metals, its reflectance near 633 nm missed the measured one by 4 percentage points in the median, but by 19 to 28 in copper, TiN and AuAl₂, and in an earlier test by 38 in VN."}, "notes": ["The spectrum is that of independent particles, without local fields or spin–orbit coupling. The free electrons' damping isn't calculated, but taken as 0.1 eV. The transitions between bands are smeared by 0.1 eV, and their lifetimes, which would smooth peaks and dips, are left out.", "A reflectance is a flat surface's at normal incidence, and the colour is that of its mirror reflection in daylight. They and ε are means over polarisations. The film is free-standing and has that mean ε, and the sunlight is AM1.5G. The sphere is far smaller than the wavelength, and a value for a range is a mean over photon energy. The dip is the lowest clear local minimum from 390 to 750 nm, and its place is only rough.", "r²SCAN puts the filled d bands of Ag too high, so any transitions from them begin too low, in a true metal by some tenths of an eV.", "The lowest plasmon is taken as the first energy at which ε₁ rises through zero with an ε₂ under 2, or under 5 if that zero is sharp. The strongest peak of energy loss can lie far higher. Over 8 eV ε₁ often grazes zero, so the plasmon can be many eV wide, and another zero could have counted. Its energy hasn't been tested against measurement."], "structure": {"cell": {"a": 3.971, "c": 3.58}, "sites": [["Sc", "1a", 0, 0, 0], ["Ni", "2e", 0, 0.5, 0.5], ["Ag", "1c", 0.5, 0.5, 0]], "relaxed_in": "r²SCAN", "starting_structure": "a calculated one from the Alexandria database"}, "values": {"unscreened_plasma_energy_of_free_electrons_eV": 2.82, "least_unscreened_plasma_energy_over_polarisations_eV": 2.2, "polarisation_of_plasmon_and_onset": "across c", "lowest_plasmon_eV": 11.72, "interband_onset_eV": null, "reflectance_percent": {"450 nm": 58, "550 nm": 62, "633 nm": 63, "650 nm": 63}, "permittivity_at_633_nm": {"ε1": -1.9, "ε2": 33}, "dip_in_reflectance": {"wavelength_nm": 420, "reflectance_percent": 56}, "interband_ε2": {"0.5 eV": 11, "0.75 eV": 22, "1 eV": 34, "1.25 eV": 44, "1.5 eV": 53, "2 eV": 33, "3 eV": 19, "5 eV": 4.7}, "plasmonic_quality_−ε1/ε2_at_633_nm": 0.06, "colour_CIELAB": {"L*": 83, "a*": 0, "b*": 4, "C*": 4}, "sunlight_absorbed_by_an_opaque_piece_percent": 38, "daylight_through_a_10_nm_film_percent": 15, "width_of_hyperbolic_range_eV": 0.0, "absorption_of_a_small_sphere_in_water_um2_per_um3": {"400 to 700 nm": 11, "700 to 1350 nm": 2.3}, "mean_interband_ε2_from_800_to_2500_nm": 34}, "ground_state": {"method": "r²SCAN", "program": "dft", "energy_above_hull_meV_per_atom": 140, "magnetic_order": "none"}, "notes_on_the_results": {"notes": ["The free electrons' plasma energy is 2.82 eV (3.1 across c and 2.2 along c). The plasmon is given for light polarised across c, where the crystal conducts best. That polarisation's ε₁ first rises through zero at 0.41 eV, but with an ε₂ of 23 that is too damped to count as a plasmon. The lowest zero that is sharp, or has little loss, is the plasmon at 11.72 eV. By axis, the lowest plasmons are: none under 8 eV (a zero at 0.41 eV is too damped) across c and 6.83 eV (a zero at 0.33 eV is too damped) along c.", "Up to 8 eV, the mean ε₂ of the transitions between bands has local peaks of 54 at 1.5 eV and 4.7 at 7.1 eV. For light polarised across c, the ε₂ of the transitions between bands is already over 1 at 0.3 eV, the lowest energy that is looked at, so no onset is given. A clear window, in which it stays under 1 just above the plasmon, is looked for only where the plasmon lies under 5 eV.", "At 633 nm, by axis, ε is −5.0 + 30i across c and 4.2 + 39i along c.", "The absorption of a small sphere of it in water has no strong, clear peak between 0.5 and 5 eV, but rises to 104 μm² per μm³ by 5 eV. The sphere's plasmon needs ε₁ near −3.5 and a small ε₂.", "From 1.61 eV to 2.05 eV, ε₁ is negative for one polarisation and positive for another, and that is the widest of several such stretches. But to count as hyperbolic it has to be larger in size than ε₂ in both, and no such range is 0.05 eV wide. Within that stretch it comes nearest at 1.69 eV, where ε is −6.2 + 43i across c and 7.6 + 53i along c."]}, "run_times": {"this_property": ["r²SCAN single point with independent-particle optics (4 atoms, 1,024 k-points, 69 bands, k·p interpolation between the k-points): 68 s on 4 vCPUs (Intel Xeon)."]}}